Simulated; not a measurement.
{"formula": "Na2Cu2ZrS4", "space_group": "C2/m", "property": "point defect", "of": {"defect": "Zr on Cu's site"}, "method": {"name": "HSE06 supercell at one k-point, with the atoms held where r²SCAN left them after a search in PBEsol, and corrected for its size", "program": "VASP 6.6.1, with our DFT code for the band gap and the permittivities, and pydefect 0.10.1 for the correction"}, "notes": ["Each charge's spin was chosen at a k-point that splits degenerate levels, and in PBEsol unless another came close there, so a higher one may be the true one. Only the nearest neighbours are listed, so longer bonds may be left out.", "A shallow level's depth isn't the hybrid's own, since the model takes its mass and permittivity from the study in r²SCAN.", "The remaining notes are on the crystal's structure and ground state.", "r²SCAN puts Cu's and Ag's filled d levels too high, so such a compound's gap is typically 0.6 to 1.1 eV too narrow, and can close."], "caution": "Some of these results are doubtful; see the notes after them.", "structure": {"cell": {"a": 13.676, "b": 3.728, "c": 7.068, "beta": 112.45}, "sites": [["Na", "4i", 0.138, 0, 0.5591], ["Cu", "4i", 0.32, 0, 0.0116], ["Zr", "2a", 0, 0, 0], ["S", "4i", 0.2045, 0, 0.2008], ["S", "4i", 0.4891, 0, 0.2469]], "relaxed_in": "r²SCAN", "starting_structure": "a calculated one from the Materials Project"}, "values": {"host_band_gap_eV": 0.73, "stable_charges": [3, 2, 1, 0], "further_charges_may_be_stable": true, "transition_levels": [{"charges": "+3/+2", "above_valence_band_eV": 0.62, "below_conduction_band_eV": 0.11, "kind": "shallow donor"}, {"charges": "+2/+1", "above_valence_band_eV": 0.68, "below_conduction_band_eV": 0.05, "kind": "shallow donor"}, {"charges": "+1/0", "above_valence_band_eV": 0.72, "below_conduction_band_eV": 0.01, "kind": "shallow donor"}]}, "ground_state": {"method": "r²SCAN", "program": "our DFT code", "energy_above_hull_meV_per_atom": 1, "magnetic_order": "none"}, "notes_on_the_results": {"notes": ["Charges from +3 to +1 were calculated, in a supercell of 54 atoms whose images lie 9.5 Å apart. There, at one mean-value k-point, away from Γ, VASP relaxed ten defect structures with PBEsol, and then, with r²SCAN, the best at each charge that the defect held. A relaxation stops, often at its first step in the second functional, once it is predicted to gain under 4 meV more in the first or 8 meV in the second, and that gain is counted. One that runs out of steps may have up to 50 meV left. The size correction (after Kumagai and Oba) uses a static permittivity of 12 to 33 by axis, from our DFT code's perturbation theory with r²SCAN. That functional gives this crystal a direct gap of only 0.11 eV, so the permittivity is a rough one, from a coarse k-mesh that avoids the points of high symmetry.", "VASP then ran HSE06 on two of the defect's structures and on the perfect cell, with the atoms held. Those are the states that were stable in r²SCAN or might become so, with any other spin that lay lowest in PBEsol but that neither of the two could hold, and the hybrid hasn't tested any other charge. The valence-band top is the perfect cell's highest level, moved by r²SCAN's step from its k-point to the true top, and the gap of 0.7 eV is HSE06's by our DFT code.", "As the Fermi level rises through the gap, the defect's charge goes from +3 to +2, then +1, then 0. (+3/+2) is shallow: no deeper state of its electron was found, and a hydrogen-like model with a calculated band mass of 0.47 free-electron masses binds it by roughly 0.11 eV. (+2/+1) is shallow: no deeper state of its electron was found, and a hydrogen-like model with a calculated band mass of 0.47 free-electron masses binds it by roughly 0.051 eV. (+1/0) is shallow: no supercell had that charge, and a hydrogen-like model with a calculated band mass of 0.47 free-electron masses binds it by roughly 0.013 eV. No negative state was found to be stable in the gap.", "Counting from the valence-band top, the study from r²SCAN's energies, in the same gap, has (+3/+2) shallow, about 0.11 eV from the conduction-band bottom by a hydrogen-like model; (+2/+1) shallow, about 0.051 eV from the conduction-band bottom by a hydrogen-like model; (+1/0) shallow, about 0.013 eV from the conduction-band bottom by a hydrogen-like model.", "At a charge of +3, it has 4 S at 2.38 to 2.43 Å and 2 Cu at 2.80 Å, where Cu had 4 S at 2.27 to 2.43 Å and 2 Cu at 2.63 Å.", "In HSE06 some of the charge is in a band at a charge of +2, so that state is left out.", "Where Zr has a partly filled d or f shell, its levels are less sure, since its structures and spins come from semilocal functionals, and a hybrid too can misplace such a shell. No run was made at a charge of 0, so a deeper state there isn't ruled out. No run was made at a negative charge, since the search stops where PBEsol shows no level of the defect's own for more electrons, so such a state isn't ruled out.", "These further numbers aren't settled. A state at a charge of +2 isn't counted, since some of the charge is in a band. If it is counted, then by HSE06's own states, at +3 and +2, (+3/+2) lies 0.20 eV below the conduction-band bottom. The energy of so spread an electron depends on the cell. At its one k-point, the perfect crystal's lowest empty level lies 0.23 eV above the conduction-band bottom, and the electron gains up to 0.13 eV by exchange with itself."], "on_the_method": {"known_error": "This sort of defect wasn't checked systematically, but donors' levels deeper than 0.1 eV were 0.3 eV from measured ones on average, and anion vacancies' 0.5 eV."}}, "run_times": {"this_property": ["Our DFT code, r²SCAN single point (9 atoms, 60 k-points): 8 s on 4 vCPUs (Intel Xeon).", "Our DFT code, HSE06 single point with band energies, 2 runs (9 atoms, 108 k-points): 36 s (bands at 1 k-point) and 93 s (bands at 5 k-points) on 16 vCPUs.", "Our DFT code, HSE06 single point (9 atoms, 108 k-points): 43 s on 16 vCPUs (Intel Xeon).", "Our DFT code, r²SCAN single point with band energies (9 atoms, 108 k-points, bands at 4 k-points): 11 s on 4 vCPUs (Intel Xeon).", "Our DFT code, r²SCAN DFPT permittivity and Born charges with their ground state (9 atoms, 60 k-points): 48 s on 16 vCPUs (AMD EPYC).", "Our DFT code, r²SCAN DFPT Γ-point phonons with their ground state (9 atoms, 60 k-points): 7.0 min on 16 vCPUs (Intel Xeon).", "pydefect, finite-size charge corrections, 15 runs: 2 to 5 s each on 4 vCPUs, summing to 49 s.", "Its runs, timed or not, include those on the perfect crystal, and the semilocal search for the defect's structures."]}}